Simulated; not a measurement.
{"formula": "MgNi2Zn", "space_group": "P4/mmm", "property": "relaxed structure and formation energy", "method": {"name": "r²SCAN", "program": "dft", "known_error": "On alloys and other crystals with few anions or none in our tests, it missed measured formation enthalpies by 0.05 eV per atom and volumes by 1.5% on average. Its competing phases and elements may have used any of our builds. Put on one zero, their energies agreed within 0.13 meV per atom in nine of ten, but about one magnetic run in fifty ended in another state."}, "notes": ["A learned potential took the relaxation's first steps, and DFT finished it. No distortion of lower symmetry was looked for, except any that an order of spins or orbitals brings, so the crystal may be unstable against one.", "The hull is built from a list of measured and predicted phases of these elements, in the same method. Most of those were relaxed by a learned potential and then loosely by DFT, which in a few left the potential's cell as it was.", "In our tests the cohesive energies of 22 transition metals missed by 0.4 eV per atom on average, and a compound carries its elements' errors in proportion.", "The states at the Fermi level are averaged over about 0.1 eV.", "The formation energy is relative to hcp Mg, ferromagnetic fcc Ni and hcp Zn."], "values": {"formation_energy_eV_per_atom": -0.178, "energy_above_hull_meV_per_atom": 44, "cohesive_energy_eV_per_atom": 3.3, "band_gap_eV": 0.0, "states_at_fermi_level_per_eV_per_atom": 0.27, "unenhanced_sommerfeld_coefficient_mJ_per_K2_per_mol_of_atoms": 0.64, "density_g_per_cm3": 6.93, "volume_Å3_per_atom": 12.4, "magnetic_order": "none", "dimensions_of_bonding": 3, "is_polar": false, "nearest_neighbours_Å": {"Mg–Ni": 2.54, "Ni–Zn": 2.54}, "neighbours": {"Mg": "8 Ni at 2.54 Å and 4 Zn at 2.76 Å [cuboctahedron]", "Ni": "4 Mg at 2.54 Å, 4 Zn at 2.54 Å and 4 Ni at 2.76 Å [cuboctahedron]", "Zn": "8 Ni at 2.54 Å and 4 Mg at 2.76 Å [cuboctahedron]"}, "shortest_distances_of_other_pairs_Å": {"Mg–Mg": 3.25, "Zn–Zn": 3.25}, "lowest_mixture_of_other_formulas": [{"formula": "MgNi2", "space_group": "P6_3/mmc", "share_of_atoms": 0.375, "formation_energy_eV_per_atom": -0.167, "structure_is_from": "the Materials Project"}, {"formula": "MgNiZn", "space_group": "Imma", "share_of_atoms": 0.375, "formation_energy_eV_per_atom": -0.257, "structure_is_by_analogy": true}, {"formula": "NiZn", "space_group": "P4/mmm", "share_of_atoms": 0.25, "formation_energy_eV_per_atom": -0.254, "structure_is_from": "the Materials Project"}], "energy_above_that_mixture_meV_per_atom": 44}, "structure": {"cell": {"a": 3.903, "c": 3.255}, "sites": [["Mg", "1a", 0, 0, 0], ["Ni", "2e", 0, 0.5, 0.5], ["Zn", "1c", 0.5, 0.5, 0]], "relaxed_in": "r²SCAN", "before_relaxation": {"source": "a calculated one from the Alexandria database", "space_group": "P4/mmm", "cell": {"a": 3.94, "c": 3.325}, "sites": [["Mg", "1a", 0, 0, 0], ["Ni", "2e", 0, 0.5, 0.5], ["Zn", "1c", 0.5, 0.5, 0]]}}, "notes_on_the_results": {"notes": ["Another structure of this formula, one from the Materials Project in space group Fm-3m, lies 5 meV per atom above the crystal, which counts as a tie, and has nearly the same volume.", "No lower state came from starting with parallel spins.", "Its electrons could fill whole bands, but these overlap the next by at least 1.95 eV."]}, "run_times": {"relaxation_and_ground_state": ["The learned potential PET-OMat, first guess at the structure, which DFT may not use (4 atoms): 7 s on 4 vCPUs (Intel Xeon).", "r²SCAN single point, 4 runs (4 atoms): from 4 s (686 k-points, light settings) to 5 s (686 k-points, spin-polarised, light settings) on 4 vCPUs, summing to 19 s.", "r²SCAN relaxation (4 atoms, 700 k-points, 5 steps): 8 s on 4 vCPUs (AMD EPYC).", "r²SCAN relaxation (4 atoms, 4,032 k-points, 6 steps): 16 s on 16 vCPUs (Intel Xeon).", "r²SCAN single point with band energies (4 atoms, 864 k-points, bands at 382 k-points): 14 s on 4 vCPUs (Intel Xeon).", "Together these used 7.5 vCPU-minutes."]}}